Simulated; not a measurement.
{"formula": "Na2UTeO7", "space_group": "Ama2", "property": "surface energy and band edges", "of": {"face": "(1 1 1)", "terminations": ["O, with O at 0.63 Å and NaTeO at 0.84 Å beneath it as cut", "O, with Na at 0.12 Å beneath it as cut"]}, "method": {"name": "r²SCAN on a slab", "program": "dft"}, "notes": ["The cut parts a slightly buckled plane of atoms, and a face that ends in the whole plane can have very different values.", "The cut breaks 19.3 Na–O (2.33 to 2.85 Å), 3.2 Te–O (1.90 to 1.96 Å) and 1.6 U–O (2.35 Å) bonds per nm², for the two new faces together.", "The slab's two sides differ, so its energy and stress are their means, and any pair of numbers is in the order of the terminations.", "The slab is bare and stoichiometric. A learned potential (PET-OMat) chose its cut.", "The values leave out spin–orbit coupling.", "The remaining notes are on the crystal's structure and ground state.", "Where empty 5f levels set the gap, that in r²SCAN can be far narrower than a hybrid functional's, and we haven't tested it against measurement.", "With spin–orbit coupling a gap in r²SCAN is usually too narrow, so it needn't be nearer the real one than the gap without."], "caution": "Some of these results are doubtful; see the notes after them.", "structure": {"cell": {"a": 7.534, "b": 10.406, "c": 7.531}, "sites": [["Na", "4a", 0, 0, 0], ["Na", "4b", 0.25, 0.2305, 0.2621], ["U", "4b", 0.25, 0.2373, 0.75], ["Te", "4a", 0, 0, 0.5188], ["O", "4b", 0.25, 0.0532, 0.5262], ["O", "4b", 0.25, 0.1474, 0.964], ["O", "4b", 0.25, 0.3279, 0.5401], ["O", "8c", 0.0175, 0.371, 0.1955], ["O", "8c", 0.0457, 0.3786, 0.8363]], "relaxed_in": "r²SCAN", "starting_structure": "a calculated one from the Materials Project", "slab": {"atoms": 110, "thickness_A": 23.7, "surface_cell": {"a": 6.42, "b": 9.9, "gamma": 78.3}}}, "values": {"mean_surface_energy_J_per_m2": null, "ionisation_energy_eV": null, "electron_affinity_eV": null}, "ground_state": {"method": "r²SCAN", "program": "dft", "energy_above_hull_meV_per_atom": 0, "magnetic_order": "none"}, "notes_on_the_results": {"notes": ["As cut, the slab has an electric field inside, from a polar cut or from charge that passes between its sides, and it wasn't relaxed. Another termination of this face needn't have one. Such a field tilts a slab's levels, and makes its energy depend on its thickness. So its figures are unreliable, and none is given as a value."], "on_the_method": {"known_error": "None applies, since it gives no value."}}, "run_times": {"this_property": ["The learned potential PET-OMat, first guess at the structure, which DFT may not use (22 atoms): 9 s on 4 vCPUs (AMD EPYC).", "The learned potential PET-OMat, screening and relaxations of candidate slabs, 6 runs: from 2.2 min (at most 128 atoms, 1 face) to 17 min (at most 128 atoms, 13 faces) on 16 vCPUs, summing to 48 min.", "r²SCAN relaxation in a fixed cell, 7 runs (cell with vacuum): from 40 s (44 atoms, 9 k-points, 7 steps) to 8.6 min (132 atoms, 15 k-points, 9 steps) on 16 vCPUs, summing to 19 min.", "r²SCAN single point, 26 runs: from 14 s (44 atoms, 24 k-points) to 12 min (132 atoms, 48 k-points, cell with vacuum) on 16 vCPUs, summing to 85 min.", "r²SCAN single point, 6 runs: from 20 s (22 atoms, 45 k-points) to 1.9 min (44 atoms, 24 k-points) on 4 vCPUs, summing to 5.7 min.", "r²SCAN single point with band energies, 3 runs (cell with vacuum): from 65 s (66 atoms, 9 k-points, bands at 20 k-points) to 10 min (132 atoms, 40 k-points, bands at 17 k-points) on 16 vCPUs (AMD EPYC), summing to 14 min.", "r²SCAN single point with band energies, 2 runs (22 atoms, bands at 1 k-point): 29 s (36 k-points) and 30 s (45 k-points) on 4 vCPUs (Intel Xeon).", "HSE06 single point with band energies (22 atoms, 45 k-points, bands at 4 k-points): 2.6 min on 16 vCPUs (AMD EPYC).", "HSE06 single point, 2 runs (88 atoms, cell with vacuum): 47 min (2 k-points) and 70 min (6 k-points) on 32 vCPUs (AMD EPYC).", "HSE06 single point (44 atoms, 4 k-points, cell with vacuum): 7.4 min on 16 vCPUs (Intel Xeon).", "Together these used 109 vCPU-hours.", "These runs were for 8 cuts of its faces together."]}}